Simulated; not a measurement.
{"formula": "Ba2Ho(BO3)2Cl", "space_group": "P2_1/m", "property": "point defect", "of": {"defect": "S on Cl's site"}, "method": {"name": "r²SCAN supercell at one k-point, searched from several starting structures in PBEsol, corrected for its size, and set against HSE06's band edges", "program": "VASP 6.6.1, with our DFT code for the band edges and the permittivity, and pydefect 0.10.1 for the correction", "known_error": "Twenty-four acceptors' levels were 0.26 eV from measured ones on average, and mostly too deep; formation energies were 0.5 eV off for Schottky and Frenkel pairs, nearly all in halides, and a like calculation of neutral oxygen vacancies was 0.8 eV off."}, "notes": ["Charges from +1 to −1 were calculated, in a supercell of 96 atoms whose images lie 12.4 Å apart. There, at one mean-value k-point, away from Γ, VASP relaxed ten defect structures with PBEsol, and then, with r²SCAN, the best at each charge that the defect held. A relaxation stops, often at its first step in the second functional, once it is predicted to gain under 4 meV more in the first or 8 meV in the second, and that gain is counted. One that runs out of steps may have up to 50 meV left. The size correction (after Kumagai and Oba) uses a static permittivity of 9.4 to 12.7 by axis.", "Only the nearest neighbours are listed, so longer bonds may be left out.", "The remaining notes are on the crystal's structure and ground state.", "Ho is calculated as trivalent, with its 4f electrons held in the core, so their moment and levels are left out. Its PAW file is pslibrary's, regenerated with an added f projector that was set by agreement with VASP.", "The gap in r²SCAN is usually too narrow, but the 4f levels that are left out, above all Pr's and Tb's, can really lie inside a wide gap, and make the real one narrower still."], "caution": "Some of these results are doubtful; see the notes after them.", "values": {"stable_charges": null, "transition_levels": null, "formation_energy_with_fermi_level_at_valence_band_top_eV": null, "formation_energy_with_fermi_level_in_mid_gap_eV": null}, "structure": {"cell": {"a": 6.412, "b": 5.297, "c": 11.283, "beta": 96.17}, "sites": [["Ba", "2e", 0.0915, 0.25, 0.205], ["Ba", "2e", 0.3433, 0.25, 0.5757], ["Ho", "2e", 0.3484, 0.25, 0.9138], ["B", "2e", 0.6232, 0.25, 0.2733], ["B", "2e", 0.7898, 0.25, 0.9278], ["O", "2e", 0.4761, 0.25, 0.3531], ["O", "2e", 0.9938, 0.25, 0.9075], ["O", "4f", 0.2921, 0.5272, 0.764], ["O", "4f", 0.3255, 0.5303, 0.0649], ["Cl", "2e", 0.8513, 0.25, 0.5869]], "relaxed_in": "r²SCAN", "starting_structure": "a measured one from the Crystallography Open Database"}, "ground_state": {"method": "r²SCAN", "program": "our DFT code", "energy_above_hull_meV_per_atom": 0, "magnetic_order_without_4f_moments": "none"}, "notes_on_the_results": {"notes": ["The band edges are HSE06's, by our DFT code, 5.8 eV apart. Aligned by the mean electrostatic potential, HSE06's valence-band top lies 0.81 eV below r²SCAN's, and its conduction-band bottom 0.29 eV above r²SCAN's, whose gap is 4.72 eV with the supercell's settings. The 4f electrons of Ho are held in the core, so any band edge, level or trapping that they would bring is left out. Unless it is said below, a deep level stays put while those edges move, so its depth changes by that edge's shift.", "The defect's levels aren't settled, since at a charge of +1 and 0 a run didn't finish or didn't settle.", "The study goes on without counting those runs of the defect, so none of the numbers below is settled. That leaves no calculated state at a charge of +1, though one there may be stable. It may lie far lower, so any formation energy below may be far too high, and any charge beyond those that were calculated is a guess. As the Fermi level rises through the gap, the defect's charge goes from 0 to −1. (0/−1) lies 1.64 eV above the valence-band top and 4.18 eV below the conduction-band bottom. A missing state could only deepen the acceptor level.", "At a charge of −1, it has 6 Ba at 3.07 to 3.43 Å, 6 O at 3.46 to 3.74 Å and 1 B at 3.70 Å, where Cl had 6 Ba at 3.17 to 3.53 Å, 6 O at 3.37 to 3.63 Å and 1 B at 3.68 Å. At a charge of 0, with one unpaired electron and 81% of the atoms' spin on one S, it has 6 Ba at 3.18 to 3.52 Å, 6 O at 3.18 to 3.58 Å and 2 B at 3.63 to 3.88 Å, where Cl had 6 Ba at 3.17 to 3.53 Å, 6 O at 3.37 to 3.63 Å and 2 B at 3.68 to 3.91 Å.", "Formation energy, not settled: 0.08 eV with the Fermi level in mid-gap (1.35 eV at the valence-band top and −2.83 eV at the conduction-band bottom), under the conditions of growth that favour the defect most, with chemical potentials, counted from the elements at 0 K, of −0.59 eV for S and −2.45 eV for Cl, in equilibrium with solid HoBO₃ from the Materials Project, solid Ba₃Ho(BO₃)₃ from the Materials Project, solid BaS from the Materials Project, solid BaSO₄ from the Materials Project and solid Ba₂B₅O₉Cl from the Materials Project. Where the energy is below zero, the defect would form until it had moved the Fermi level.", "At a charge of 0 the defect can capture an electron from the conduction-band bottom, which frees 4.18 eV. Its luminescence isn't settled, since its levels aren't, so these numbers are only for information. The atoms then move, by 4.0 amu^½ Å in mass-weighted distance, and give 1.00 eV to phonons, so the emission peaks at 3.17 eV. Of that relaxation, 0.38 eV is the correction for the cell's size, mostly for the ions' polarisation beyond it. The motion and its forces are only those within the cell. By the forces that set off that motion, the phonons' mean energy is 40 meV, and so the Huang–Rhys factor is 25. That makes the band 0.47 eV wide at half its height in the cold, and 0.59 eV at 300 K. The two states' parabolas cross 2.5 eV up, which is the classical barrier to capture without light. Any error in HSE06's gap passes into these energies.", "At a charge of +1 and 0 at least one starting structure didn't settle, or rearranged the whole cell, and is left out."]}, "run_times": {"this_property": ["Our DFT code, r²SCAN single point (24 atoms, 24 k-points): 29 s on 4 vCPUs (Intel Xeon).", "Our DFT code, HSE06 single point with band energies (24 atoms, 18 k-points, bands at 1 k-point): 70 s on 16 vCPUs (AMD EPYC).", "Our DFT code, r²SCAN single point with band energies (24 atoms, 64 k-points, bands at 4 k-points): 10 s on 16 vCPUs (AMD EPYC).", "Our DFT code, r²SCAN DFPT Γ-point phonons, permittivity and Born charges with their ground state (24 atoms, 24 k-points): 9.2 min on 16 vCPUs (AMD EPYC).", "pydefect, finite-size charge corrections, 10 runs: 2 to 3 s each on 4 vCPUs, summing to 21 s.", "Its runs, timed or not, include those on the perfect crystal, and any on an element, but not those behind its hull of competing phases."]}}